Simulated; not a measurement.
{"formula": "Mn3Al5", "space_group": "Cmmm", "property": "plasma frequency and Fermi velocity", "method": {"name": "r²SCAN", "program": "The DFT code and BoltzTraP2 26.3.1", "known_error": "In our tests on 28 metals, its plasma frequencies missed the measured ones by 13% in the median and were mostly too high, most of all in the magnets Fe and FeSn, at 1.7 and 2.6 times the measured."}, "notes": ["BoltzTraP2 interpolated the bands from 1069 irreducible k-points. The sums over the Fermi surface are at 300 K, without spin–orbit coupling. The plasma frequency is Drude's, unscreened. All electrons are taken to have one mean free path λ, which isn't calculated. Correlations that make electrons heavier are left out.", "These are the figures of the magnetic order that is given, and can change much with that order.", "The remaining notes are on the crystal's structure and ground state.", "r²SCAN can give a metal moments that are too large, or that the real one lacks, and can choose the wrong order.", "r²SCAN's large moments on Mn made several metals' volumes over 5% too large in our tests."], "caution": "The crystal's structure or ground state is in some doubt; see the notes after the results.", "structure": {"cell": {"a": 7.626, "b": 7.74, "c": 3.835}, "sites": [["Mn", "2a", 0, 0, 0], ["Mn", "4j", 0, 0.2614, 0.5], ["Al", "2b", 0.5, 0, 0], ["Al", "4e", 0.25, 0.25, 0], ["Al", "4h", 0.2326, 0, 0.5]], "relaxed_in": "r²SCAN", "starting_structure": "a calculated one from the Alexandria database"}, "values": {"plasma_frequency_eV": 3.11, "rms_fermi_velocity_1e5_m_per_s": 3.76, "resistivity_times_mean_free_path_1e-16_ohm_m2": 20.9, "lowest_plasma_frequency_eV": 2.9, "highest_plasma_frequency_eV": 3.41, "resistivity_times_mean_free_path_along_best_axis_1e-16_ohm_m2": 18.0, "resistivity_times_mean_free_path_along_worst_axis_1e-16_ohm_m2": 24.8}, "ground_state": {"method": "r²SCAN", "program": "dft", "energy_above_hull_meV_per_atom": 8, "magnetic_order": "antiferromagnetic"}, "notes_on_the_results": {"notes": ["The plasma frequency is 3.41 eV along c, 3.02 along a and 2.90 along b, with a root mean square of 3.11. On their own k-mesh, these sums have 0.37 states per eV and atom at the Fermi level.", "The resistivity times λ is 18.0 × 10⁻¹⁶ Ω m² along c, 21.0 along a and 24.8 along b, with a harmonic mean of 20.9.", "The remaining notes are on the crystal's structure and ground state.", "The crystal lies 8 meV per atom above another structure of this formula, one from Alexandria in space group I4/mmm."]}, "run_times": {"this_property": ["r²SCAN single point with band energies, 8 runs (16 atoms, 400 k-points, spin-polarised): from 17 s (bands at 72 k-points) to 35 s (bands at 320 k-points) on 16 vCPUs (AMD EPYC), summing to 3.5 min.", "BoltzTraP2, band interpolation and Boltzmann transport, 4 runs (16 atoms, 14 bands): from 4 s (72 irreducible k-points) to 9 s (1,069 irreducible k-points) on 4 vCPUs (Intel Xeon), summing to 21 s.", "Together these used 58 vCPU-minutes."]}}